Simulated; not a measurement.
{"formula": "Mn5Ga6", "space_group": "C2/m", "property": "relaxed structure and formation energy", "method": {"name": "r²SCAN", "program": "dft", "known_error": "On magnetic metals in our tests, it missed measured formation enthalpies by 0.08 eV per atom and volumes by 2% on average. Its competing phases and elements may have used one too. Put on one zero, their energies agreed within 0.13 meV per atom in nine of ten, but about one magnetic run in fifty ended in another state."}, "notes": ["A learned potential took the relaxation's first steps, and DFT finished it. No distortion of lower symmetry was looked for, except any that an order of spins or orbitals brings, so the crystal may be unstable against one.", "The hull is built from a list of measured and predicted phases of these elements, in the same method. Most of those were relaxed by a learned potential and then loosely by DFT, which in a few left the potential's cell as it was.", "In our tests the cohesive energies of 22 transition metals missed by 0.4 eV per atom on average, and a compound carries its elements' errors in proportion.", "The states at the Fermi level are averaged over about 0.1 eV.", "A label such as Mn1 counts that element's sites, in the structure's order.", "The formation energy is relative to antiferromagnetic δ-Mn (lower in r²SCAN than its usual form) and α-Ga.", "r²SCAN can give a metal moments that are too large, or that the real one lacks, and can choose the wrong order.", "r²SCAN's large moments on Mn made several metals' volumes over 5% too large in our tests."], "caution": "Some of these results are doubtful; see the notes after them.", "structure": {"cell": {"a": 13.212, "b": 5.565, "c": 4.523, "beta": 95.93}, "sites": [["Mn", "2a", 0, 0, 0], ["Mn", "4i", 0.1647, 0, 0.6654], ["Mn", "4i", 0.334, 0, 0.3278], ["Ga", "4h", 0, 0.2606, 0.5], ["Ga", "8j", 0.1645, 0.2548, 0.1649]], "relaxed_in": "r²SCAN", "before_relaxation": {"source": "a calculated one from the Alexandria database", "space_group": "Immm", "cell": {"a": 4.088, "b": 6.351, "c": 11.941}, "sites": [["Mn", "2a", 0, 0, 0], ["Mn", "4i", 0, 0, 0.3084], ["Mn", "4j", 0.5, 0, 0.1554], ["Ga", "4h", 0, 0.2114, 0.5], ["Ga", "8l", 0, 0.2716, 0.1549]]}}, "values": {"formation_energy_eV_per_atom": -0.182, "energy_above_hull_meV_per_atom": 40, "cohesive_energy_eV_per_atom": 3.2, "band_gap_eV": 0.0, "states_at_fermi_level_per_eV_per_atom": 0.47, "unenhanced_sommerfeld_coefficient_mJ_per_K2_per_mol_of_atoms": 1.12, "density_g_per_cm3": 6.96, "volume_Å3_per_atom": 15.03, "magnetic_order": "antiferromagnetic", "kind_of_order_is_decided_in_this_method": true, "net_moment_μB_per_formula_unit": 0.0, "dimensions_of_bonding": 3, "is_polar": false, "nearest_neighbours_Å": {"Mn–Ga": 2.61}, "neighbours": {"Mn1": "8 Ga (4 at 2.64 and 4 at 2.69 Å) and 2 Mn at 2.78 Å", "Mn2": "8 Ga (2 at 2.66, 4 at 2.67 and 2 at 2.68 Å) and 4 Mn (3 at 2.78 and 1 at 2.84 Å) [cuboctahedron]", "Mn3": "8 Ga at 2.61 to 2.69 Å and 3 Mn (2 at 2.78 and 1 at 2.84 Å)", "Ga1": "6 Mn (2 at 2.62, 2 at 2.66 and 2 at 2.69 Å) and 4 Ga (1 at 2.66, 2 at 2.78 and 1 at 2.90 Å)", "Ga2": "7 Mn at 2.61 to 2.69 Å and 4 Ga at 2.73 to 2.84 Å"}, "lowest_mixture_of_other_formulas": [{"formula": "MnGa", "space_group": "P4/mmm", "share_of_atoms": 0.849, "formation_energy_eV_per_atom": -0.236, "structure_is_from": "the Materials Project"}, {"formula": "MnGa4", "space_group": "Im-3m", "share_of_atoms": 0.151, "formation_energy_eV_per_atom": -0.14, "structure_is_from": "the Materials Project"}], "energy_above_that_mixture_meV_per_atom": 40}, "notes_on_the_results": {"notes": ["The crystal's relaxation began in space group Immm with 11 atoms in the primitive cell, and didn't keep that symmetry.", "Another structure of this formula, one from Alexandria in space group Immm, lies 25 meV per atom above the crystal.", "Against the structure on which the magnetic orders were first compared, the lowest one's relaxation strains the crystal by up to 13.3%."]}, "run_times": {"relaxation_and_ground_state": ["The learned potential PET-OMat, first guess at the structure, which DFT may not use (11 atoms): 12 s on 4 vCPUs (AMD EPYC).", "r²SCAN single point, 38 runs (spin-polarised): from 7 s (11 atoms, 72 k-points) to 4.1 min (22 atoms, 216 k-points, light settings) on 4 vCPUs, summing to 29 min.", "r²SCAN single point, 4 runs (spin-polarised, light settings): from 3 s (22 atoms, 200 k-points) to 4 s (44 atoms, 80 k-points) on one H100 GPU, summing to 13 s.", "r²SCAN single point, 8 runs (spin-polarised): from 12 s (22 atoms, 200 k-points, light settings) to 44 s (22 atoms, 160 k-points, light settings) on 16 vCPUs, summing to 4.4 min.", "r²SCAN relaxation, 2 runs (spin-polarised): 2.0 min (11 atoms, 243 k-points, 6 steps) and 2.9 min (22 atoms, 150 k-points, 12 steps) on 4 vCPUs.", "r²SCAN relaxation, 5 runs (spin-polarised): from 4 s (22 atoms, 120 k-points, 4 steps) to 7 s (22 atoms, 120 k-points, 11 steps) on one H100 GPU, summing to 24 s.", "r²SCAN relaxation, 6 runs (spin-polarised): from 7 s (11 atoms, 243 k-points, 4 steps) to 80 s (22 atoms, 135 k-points, 10 steps) on 16 vCPUs, summing to 4.6 min.", "r²SCAN single point with band energies (22 atoms, 288 k-points, bands at 206 k-points, spin-polarised): 5 s on one H100 GPU.", "Together these used 4.7 vCPU-hours and 42 s of an H100."]}}